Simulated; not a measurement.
{"formula": "Co2HfAl", "space_group": "Fm-3m", "property": "orbital make-up of the electronic states", "method": {"name": "r²SCAN, with Löwdin's projections of the states", "program": "our DFT code", "known_error": "In our tests on 61 crystals, our DFT code and VASP agreed within 0.05 eV on a centre and 1 point on a share nine times in ten, but another choice of orbitals often changes a share by 10 to 60% of itself, and typically moves a centre by 0.1 eV, or by 0.3 for an early metal's d and 0.7 for a metal's p."}, "notes": ["Our DFT code projects the states on free atoms' orbitals, made orthogonal by Löwdin's method, and our own script averages over energy, so counts and shares are approximate.", "A shell's centre is the mean energy of the middle 80% of its filled states, over all its element's atoms, and its marks are the means around their 10% and 90% points. Its count includes its share of the bonds, so a formally empty shell has one too.", "Energies are from the Fermi level, and states are counted down to −12 eV, or −17 for Hf 5d and Al 3p. A shell may have gaps between its marks, so its centre is a mean and needn't be a level. Weight in a distant band can pull a mark far out, and the centre too.", "Densities of states are of both spins, and are converged to about 5%, except beside narrow peaks and in dips. Those at the Fermi level are averaged over about 0.1 eV, so beside a steep edge they take in its tail.", "The rest of the states lies in shells that aren't named, such as most elements' outer s, or in no orbital, as between the atoms. Most metals' empty p shells aren't projected on, so their neighbours' counts and shares take in part of that weight.", "These states are calculated without spin–orbit coupling, which would split Hf 5d.", "The remaining notes are on the crystal's structure and ground state.", "r²SCAN can give a metal moments that are too large, or that the real one lacks, and can choose the wrong order."], "caution": "The crystal's structure or ground state is in some doubt; see the notes after the results.", "structure": {"cell": {"a": 6.029}, "sites": [["Co", "8c", 0.25, 0.25, 0.25], ["Hf", "4a", 0, 0, 0], ["Al", "4b", 0.5, 0.5, 0.5]], "relaxed_in": "r²SCAN", "starting_structure": "a calculated one from the Materials Project"}, "values": {"filled_shells": {"Co 3d": {"electrons_per_atom": 7.9, "centre_eV": -2.27, "lower_mark_eV": -3.8, "upper_mark_eV": -1.2}, "Hf 5d": {"electrons_per_atom": 3.3, "centre_eV": -2.9, "lower_mark_eV": -5.7, "upper_mark_eV": -1.1}, "Al 3p": {"electrons_per_atom": 2.5, "centre_eV": -3.42, "lower_mark_eV": -6.0, "upper_mark_eV": -1.0}}, "states_at_the_fermi_level_per_eV_per_atom": 0.23, "mean_states_per_eV_per_atom_in_ranges_from_the_fermi_level": {"−1.5 to 0 eV": 0.77, "−0.3 to 0 eV": 0.22, "0 to 0.3 eV": 0.29, "0 to 1.5 eV": 0.54}, "shares_at_the_fermi_level_percent": {"Co 3d": 48, "Hf 5d": 22, "Al 3p": 18, "the rest": 12}, "states_at_the_fermi_level_per_eV_per_atom_of_its_element": {"Co 3d": 0.22, "Hf 5d": 0.2, "Al 3p": 0.17}}, "ground_state": {"method": "r²SCAN", "program": "our DFT code", "energy_above_hull_meV_per_atom": 0, "magnetic_order": "antiferromagnetic"}, "notes_on_the_results": {"notes": ["Within 1.5 eV of the Fermi level the density of states, per eV and atom and averaged over about 0.1 eV, is highest (2.28) at the lower end of that range. Within 1.5 eV of the Fermi level it is lowest (0.22) at −0.25 eV.", "The remaining notes are on the crystal's structure and ground state.", "In its magnetic order, a distortion strains the crystal by up to 2.1%, which is averaged out in the structure that is given."]}, "run_times": {"this_property": ["Our DFT code, r²SCAN single point with density of states (8 atoms, 384 k-points, 2,475-point k-mesh for the density of states, spin-polarised): 20 s on 16 vCPUs (AMD EPYC)."]}}